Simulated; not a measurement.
{"formula": "LiAlSi4O10", "space_group": "P2/c", "property": "relaxed structure and formation energy", "method": {"name": "r²SCAN", "program": "dft", "known_error": "On oxides and halides in our tests, it missed measured formation enthalpies by 0.07 eV per atom and volumes by 1% on average. Its competing phases and elements may have used any of our builds. Put on one zero, their energies agreed within 0.13 meV per atom in nine of ten, but about one magnetic run in fifty ended in another state."}, "notes": ["A learned potential took the relaxation's first steps, and DFT finished it. No distortion of lower symmetry was looked for, except any that an order of spins or orbitals brings, so the crystal may be unstable against one.", "The hull is built from a list of measured and predicted phases of these elements, in the same method. Most of those were relaxed by a learned potential and then loosely by DFT, which in a few left the potential's cell as it was.", "A label such as Si1 counts that element's sites, in the structure's order.", "The formation energy is relative to bcc Li, fcc Al, diamond Si and O₂ molecules.", "The gap in r²SCAN is typically 20 to 30% too narrow, by our tests."], "values": {"formation_energy_eV_per_atom": -3.026, "energy_above_hull_meV_per_atom": 4, "cohesive_energy_eV_per_atom": 6.29, "band_gap_eV": 6.06, "gap_is_direct": false, "least_direct_gap_eV": 6.14, "density_g_per_cm3": 2.38, "volume_Å3_per_atom": 13.34, "magnetic_order": "none", "dimensions_of_bonding": 3, "is_polar": false, "nearest_neighbours_Å": {"Si–O": 1.61, "Al–O": 1.74, "Li–O": 1.94}, "neighbours": {"Li": "4 O at 1.94 Å [LiO₄, with angles of 85, 122 and 124°]", "Al": "4 O at 1.74 Å [AlO₄ tetrahedron, angles 98 to 117°]", "Si1 and Si2": "4 O at 1.61 to 1.62 Å [SiO₄ tetrahedron]", "O1 and O2": "2 Si at 1.61 Å (163 to 180° apart)", "O3 and O4": "1 Si at 1.61 Å, 1 Al at 1.74 Å and 1 Li at 1.94 Å", "O5 and O6": "2 Si at 1.62 Å (147 to 150° apart)"}, "shortest_distances_of_other_pairs_Å": {"Li–Al": 2.57, "Si–Si": 3.1, "Li–Si": 3.12, "Al–Si": 3.19}, "lowest_mixture_of_other_formulas": [{"formula": "SiO2", "space_group": "P3_221", "share_of_atoms": 0.562, "formation_energy_eV_per_atom": -3.021, "structure_is_from": "the Materials Project"}, {"formula": "LiAlSiO4", "space_group": "R3", "share_of_atoms": 0.438, "formation_energy_eV_per_atom": -3.042, "structure_is_from": "the Materials Project"}], "energy_above_that_mixture_meV_per_atom": 4}, "measured": ["Measured at an unlisted temperature: a = 7.628 Å, b = 5.140 Å, c = 11.751 Å and β = 113.04° (Ross et al., American Mineralogist 100, 714, 2015; COD 9017093). The relaxed volume is 0.7% larger. In the measured cell, the relaxed fractional coordinates put every atom within 0.05 Å of its measured place.", "Measured: density 2.4 g/cm³ (petalite, from specific gravity).", "Measured: density 2.5 g/cm³ (petalite).", "Measured: density 2.42 g/cm³ (petalite, specific gravity of mineral).", "Measured on LiAlSi4O10 (petalite): formation enthalpy -4871.6 kJ/mol (298 K, high-temperature solution calorimetry).", "Measured on LiAlSi4O10 (petalite): formation enthalpy -4886.5 kJ/mol (298.15 K).", "Measured: volume 13.25 Å³/atom (diffraction).", "Measured: volume 13.37 Å³/atom (diffraction)."], "structure": {"cell": {"a": 7.656, "b": 5.138, "c": 11.794, "beta": 113.05}, "sites": [["Li", "2e", 0, 0.2558, 0.25], ["Al", "2e", 0, 0.7561, 0.25], ["Si", "4g", 0.2891, 0.4836, 0.4981], ["Si", "4g", 0.2891, 0.0135, 0.1477], ["O", "2b", 0.5, 0.5, 0], ["O", "2f", 0.5, 0.9669, 0.25], ["O", "4g", 0.1333, 0.4657, 0.8616], ["O", "4g", 0.1348, 0.0219, 0.7075], ["O", "4g", 0.2522, 0.1927, 0.5368], ["O", "4g", 0.2688, 0.3077, 0.095]], "relaxed_in": "r²SCAN", "before_relaxation": {"source": "a measured one from the Crystallography Open Database", "space_group": "P2/c", "cell": {"a": 7.628, "b": 5.14, "c": 11.751, "beta": 113.04}, "sites": [["Li", "2e", 0, 0.258, 0.25], ["Al", "2e", 0, 0.756, 0.25], ["Si", "4g", 0.2887, 0.4875, 0.4975], ["Si", "4g", 0.29, 0.0097, 0.1478], ["O", "2b", 0.5, 0.5, 0], ["O", "2f", 0.5, 0.9641, 0.25], ["O", "4g", 0.1324, 0.4635, 0.8602], ["O", "4g", 0.1365, 0.0236, 0.7085], ["O", "4g", 0.2539, 0.198, 0.5395], ["O", "4g", 0.2686, 0.3011, 0.0926]]}}, "notes_on_the_results": {"notes": ["Through its 4 O, Li shares edges with 2 Al, and corners with 4 Si. Through its 4 O, Al shares edges with 2 Li, and corners with 4 Si. Through its 4 O, each Si shares corners with 1 Li, 1 Al and 3 Si (Si–O–Si 147 to 180°).", "No other structure of this formula was found to lie lower.", "The relaxed crystal is itself among the listed phases, one from the Materials Project, and the Materials Project or the COD lists a sample in its space group.", "No moments survive from a start with parallel spins.", "The band gap is indirect, from a point near k = (0.5, 0.5, −0.33) to Γ. The least direct gap lies at Γ. Here k is in the reciprocal axes of the conventional cell."]}, "run_times": {"relaxation_and_ground_state": ["The learned potential PET-MAD, first guess at the structure, which DFT may not use (32 atoms): 13 s on 4 vCPUs (AMD EPYC).", "r²SCAN single point, 2 runs (32 atoms): 10 s (24 k-points, spin-polarised) and 12 s (96 k-points) on 16 vCPUs (AMD EPYC).", "r²SCAN relaxation (32 atoms, 24 k-points, 5 steps): 10 s on 16 vCPUs (AMD EPYC).", "r²SCAN single point with band energies, 2 runs (32 atoms, 24 k-points): 9 s (bands at 20 k-points) and 18 s (bands at 77 k-points) on 16 vCPUs (AMD EPYC).", "Together these used 17 vCPU-minutes."]}}